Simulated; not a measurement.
{"formula": "YAg3Cl6", "space_group": "R-3", "property": "relaxed structure and formation energy", "method": {"name": "r²SCAN+rVV10", "program": "dft"}, "notes": ["A learned potential took the relaxation's first steps, and DFT finished it. No distortion of lower symmetry was looked for, except any that an order of spins or orbitals brings, so the crystal may be unstable against one.", "The hull is built from a list of measured and predicted phases of these elements, in the same method. Most of those were relaxed by a learned potential and then loosely by DFT, which in a few left the potential's cell as it was.", "In our tests the cohesive energies of 22 transition metals missed by 0.4 eV per atom on average, and a compound carries its elements' errors in proportion.", "A label such as Ag1 counts that element's sites, in the structure's order.", "Our list of phases has no other structure of this formula, so none was compared.", "r²SCAN+rVV10 puts Cu's and Ag's filled d levels too high, so such a compound's gap is typically 1 to 2 eV too narrow, and can close."], "values": {"formation_energy_eV_per_atom": -1.458, "energy_above_hull_meV_per_atom": 28, "cohesive_energy_eV_per_atom": 3.63, "band_gap_eV": 3.41, "gap_is_direct": false, "least_direct_gap_eV": 3.54, "density_g_per_cm3": 4.22, "volume_Å3_per_atom": 24.6, "magnetic_order": "none", "dimensions_of_bonding": 3, "is_polar": false, "nearest_neighbours_Å": {"Ag–Cl": 2.63, "Y–Cl": 2.64}, "neighbours": {"Ag1": "6 Cl at 2.72 Å [AgCl₆ octahedron]", "Ag2": "6 Cl (3 at 2.63 and 3 at 2.94 Å) [AgCl₆ octahedron, uneven bonds, angles 78 to 106°]", "Y": "6 Cl at 2.64 Å [YCl₆ octahedron]", "Cl": "3 Ag (1 at 2.63, 1 at 2.72 and 1 at 2.94 Å) and 1 Y at 2.64 Å"}, "shortest_distances_of_other_pairs_Å": {"Ag–Y": 3.57, "Ag–Ag": 3.96}, "lowest_mixture_of_other_formulas": [{"formula": "AgCl", "space_group": "Fm-3m", "share_of_atoms": 0.6, "formation_energy_eV_per_atom": -0.673, "structure_is_from": "the Materials Project"}, {"formula": "YCl3", "space_group": "Cmcm", "share_of_atoms": 0.4, "formation_energy_eV_per_atom": -2.705, "structure_is_from": "our own calculations"}], "energy_above_that_mixture_meV_per_atom": 28}, "structure": {"cell": {"a": 6.8, "c": 18.426}, "sites": [["Ag", "3a", 0, 0, 0], ["Ag", "6c", 0, 0, 0.3062], ["Y", "3b", 0, 0, 0.5], ["Cl", "18f", 0.0116, 0.3619, 0.2508]], "relaxed_in": "r²SCAN+rVV10", "before_relaxation": {"source": "a calculated one from the Materials Project", "space_group": "R-3", "cell": {"a": 6.884, "c": 18.457}, "sites": [["Ag", "3a", 0, 0, 0], ["Ag", "6c", 0, 0, 0.3026], ["Y", "3b", 0, 0, 0.5], ["Cl", "18f", 0.0156, 0.3659, 0.2516]]}}, "notes_on_the_results": {"notes": ["Through its 6 Cl, Ag1 shares edges with 6 Ag, and corners with 6 Y. Through its 6 Cl, Ag2 shares a face with 1 Y, edges with 6 Ag, and corners with 3 Y. Through its 6 Cl, Y shares faces with 2 Ag, and corners with 12 Ag.", "The formation energy is relative to fcc Ag, hcp Y (ferromagnetic in r²SCAN+rVV10, unlike the real metal; the moments lower that metal by about 40 meV per Y atom) and Cl₂ molecules.", "The YCl₃ in the mixture lies 29 meV per atom below a measured form, which is in space group C2/m (COD 1528118).", "No moments survive from a start with parallel spins.", "The band gap is indirect, from the zone-boundary point k = (0, 0, 1.5) to Γ. The least direct gap lies at Γ. Here k is in the reciprocal axes of the conventional cell."], "on_the_method": {"known_error": "On compounds with a large volume per atom in our tests, it missed measured formation enthalpies by 0.06 eV per atom and volumes by 1.7% on average. Its competing phases and elements may have used any of our builds. Put on one zero, their energies agreed within 0.13 meV per atom in nine of ten, but about one magnetic run in fifty ended in another state."}}, "run_times": {"relaxation_and_ground_state": ["r²SCAN+rVV10 single point, 2 runs (10 atoms): 10 s (50 k-points, spin-polarised) and 15 s (196 k-points) on 4 vCPUs (Intel Xeon).", "r²SCAN+rVV10 relaxation (10 atoms, 50 k-points, 6 steps): 5 s on 16 vCPUs (AMD EPYC).", "r²SCAN+rVV10 single point with band energies, 3 runs (10 atoms, 50 k-points): from 8 s (bands at 15 k-points) to 14 s (bands at 29 k-points) on 4 vCPUs (Intel Xeon), summing to 31 s.", "Together these used 5.1 vCPU-minutes."]}}